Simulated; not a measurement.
{"fragment": "Zn(C2H5)F", "formula": "ZnC2H5F", "face": "Ru(0001)", "about": "Part of a network of reactions for the thermal atomic layer deposition of Ru on itself. The slab was cut from the crystal at rev-vdW-DF2's lattice (a = 2.711, c = 4.276 Å), and is 6.4 Å thick, with its lowest 50% of atoms held. In rev-vdW-DF2's tests of this slab with Cl, CO and an adatom, a finer k-mesh than the energies' moved an energy of adsorption by up to 0.01 eV (0.5%), a wider cell (where the site was the same) by 0.01 eV (0.6%), and more held layers by 0.07 eV (3.3%), where the percentages are of those energies' mean size.", "method": "Plane-wave PAW DFT. rev-vdW-DF2 made the structures and vibrations, from starts that learned potentials proposed, and r²SCAN+rVV10, optB88-vdW and RPBE are single points on those structures. optB88-vdW is close kin to rev-vdW-DF2, so their agreement shows little, and RPBE has no dispersion, so it binds large fragments too weakly. A star marks what is adsorbed. Each fragment is alone in its cell on a clean face, where a film that grows is crowded and rough. Energies are electronic, with no zero-point energy unless they say so. The slab is Ru64, with its lowest 32 atoms held, in a cell of 1.02 nm² by 25 Å, with a dipole correction. Its k-mesh is 2×2 shifted for structures and 3×3 shifted for energies, which are extrapolated from a Gaussian smearing of 0.2 eV. Each energy had a search for lower electronic states. rev-vdW-DF2's also tested for a magnet, and the other methods have spin only where it found one. Free molecules and solids were relaxed in rev-vdW-DF2 too, in cells and meshes of their own, and each method has one cutoff for them and the slab. Atoms count as bonded within 1.22 times the sum of their covalent radii plus 0.1 Å, and hollows of different stacking aren't told apart. Wavenumbers are with the slab held still, so by the reduced mass the stretch of a bond to one of its atoms is too low, by up to about half where that atom is much the lighter.", "search": "The learned potential PET-MAD relaxed 112 starts, which were made by docking it at random sites. It then tried 64 changes to the lowest. Another learned potential relaxed 144 more starts. DFT relaxed 5 of the proposed structures.", "known_errors": ["Against 9 binding energies of H, O and small molecules on Ru, Rh and Ir, derived from measurements, the mean absolute error was 0.33 eV (29% of the mean size) in rev-vdW-DF2, 0.49 (43%) in r²SCAN+rVV10, 0.33 (29%) in optB88-vdW and 0.29 (25%) in RPBE. In rev-vdW-DF2, all of them were too strong. RPBE's error is mostly that of NH₃ and two alkanes, which it binds too weakly or not at all. In rev-vdW-DF2, 7 differences between them of over 0.2 eV (0.61 on average) were 25% off, and 100% had the right sign. So rev-vdW-DF2 missed our pass mark (0.2 eV and 25%, with differences under 50% off and 85% right in sign). Trends between faces are barely tested. No measured case had a halogen, a precursor or a large ligand, or was on Mo or a compound.", "In all 26 whole reactions that were checked against tabulated enthalpies (of metal halides, carbonyls and RuO₄), all four methods put the way from the gaseous precursor to the film too far uphill, by a mean 1.6 to 1.9 eV a molecule (47% to 57% of the mean size). Their spread doesn't show this error, and how it's shared among the steps is unknown.", "A random 75 early fragments were searched again, about three times as hard and from another seed. In rev-vdW-DF2 that found a state over 0.1 eV lower (3% of a mean formation energy) in 6 of them, by at most 0.8 eV. The larger ones among them had had about 50 to 65 starts on PET-MAD, where later ones have 112."], "first_starts_that_became_something_else_on_PET-MAD": {"ZnF* + C2H5*": 18, "Zn(C2H5)* + F*": 5}, "adsorption_energy_eV": {"reaction": "Zn(C2H5)F(g) → Zn(C2H5)F*", "rev-vdW-DF2": -1.47, "r²SCAN+rVV10": -1.86, "optB88-vdW": -1.52, "RPBE": -0.49, "range": "1.37 eV, 103% of their mean size (0.39 eV without RPBE)", "signs": "agree"}, "formation_energy_eV": {"reaction": "Zn(solid) + 2 CH4(g) + HF(g) → Zn(C2H5)F* + 2 H2(g)", "rev-vdW-DF2": 0.3, "r²SCAN+rVV10": 0.23, "optB88-vdW": 0.17, "RPBE": 1.17, "range": "1.00 eV, 214% of their mean size (0.13 eV without RPBE)", "signs": "agree"}, "desorption": {"about": "Whole, by detailed balance with an ideal gas, assuming that every collision sticks with no barrier, on 15 sites a nm². It may react sooner. The adsorbate's atoms vibrate harmonically on a rigid slab, with imaginary modes and those under 50 cm⁻¹ raised to that, which understates the entropy of what is loosely bound.", "°C": [200, 300, 400], "rev-vdW-DF2_zero_point_change_on_adsorbing_eV": -0.03, "free_energy_of_adsorption_at_10_Pa_eV": {"rev-vdW-DF2": [-0.28, -0.04, 0.2], "r²SCAN+rVV10": [-0.68, -0.44, -0.2], "optB88-vdW": [-0.34, -0.1, 0.14], "RPBE": [0.7, 0.94, 1.17]}, "log10_rate_constant_per_s": {"rev-vdW-DF2": [0.9, 3.5, 5.3], "r²SCAN+rVV10": [-3.4, 0.0, 2.3], "optB88-vdW": [0.2, 3.0, 4.8], "RPBE": [11.3, 12.1, 12.6], "range": [14.7, 12.1, 10.3], "range_without_RPBE": [4.3, 3.5, 3.0]}}, "in_rev-vdW-DF2": {"bonded": "Zn to 3 Ru; F to 1 Ru", "bonds_to_the_slab_Å": {"Zn1–Ru(s)": [2.72, 2.72, 2.83], "F9–Ru(s)": [2.12]}, "own_bonds_Å": {"Zn1–C2": 1.98, "C2–H3": 1.1, "C2–H4": 1.1, "C2–C5": 1.52, "C5–H6": 1.1, "C5–H7": 1.1, "C5–H8": 1.12, "Zn1–F9": 2.0}, "bader_charge_e": -0.23, "bader_charges_e": {"Zn1": 0.69, "C2": -0.24, "H3": 0.01, "H4": 0.01, "C5": 0.03, "H6": -0.0, "H7": 0.01, "H8": -0.04, "F9": -0.69}, "work_function_eV": {"clean": 5.3, "with_it": 5.04}, "d_band_centre_of_the_bonded_atoms_when_clean_eV": -1.46, "largest_move_of_a_slab_atom_Å": 0.05, "wavenumbers_cm-1": "38 46 57 62 85 97 114 219 239 270 359 481 598 878 911 997 1077 1195 1327 1389 1396 1422 2706 2927 2950 2984 3007", "structure_Å": "Zn1 0.00 0.00 2.24; C2 -1.07 0.74 3.74; H3 -1.04 -0.01 4.54; H4 -0.50 1.62 4.08; C5 -2.48 1.09 3.33; H6 -3.09 0.20 3.12; H7 -3.01 1.69 4.09; H8 -2.49 1.72 2.40; F9 1.73 -1.00 2.15; Ru(s) 1.53 -0.89 0.04; Ru(s) 0.15 1.52 0.00; Ru(s) -1.24 -0.89 -0.01"}, "run_times": ["a search for a fragment's poses with the learned potential PET-MAD (73 atoms): 368 s on 16 vCPUs (Intel Xeon).", "relaxations with a learned potential, and not DFT (73 atoms): 23 s on one shared H100.", "rev-vdW-DF2 relaxation of a slab, 6 runs (64 to 73 atoms): 29 to 1,078 s each on 16 vCPUs (AMD EPYC, Intel Xeon).", "rev-vdW-DF2 single point on a slab, with a search for lower electronic states, 3 runs (64 to 73 atoms): 18 to 505 s each on 16 vCPUs (AMD EPYC, Intel Xeon).", "r²SCAN+rVV10 single point on a slab, with a search for lower electronic states, 2 runs (64 to 73 atoms): 115 to 315 s each on 16 vCPUs (AMD EPYC, Intel Xeon).", "optB88-vdW single point on a slab, with a search for lower electronic states, 2 runs (64 to 73 atoms): 35 to 58 s each on 16 vCPUs (AMD EPYC).", "RPBE single point on a slab, with a search for lower electronic states, 2 runs (64 to 73 atoms): 31 to 70 s each on 16 vCPUs (AMD EPYC, Intel Xeon).", "rev-vdW-DF2 force constants of an adsorbate by finite differences in the DFT code, 2 runs (73 atoms): 478 to 535 s each on 16 vCPUs (AMD EPYC, Intel Xeon)."]}